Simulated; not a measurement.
{"formula": "TaNb6Sb", "space_group": "Pm-3", "property": "Mössbauer parameters", "of": {"nucleus": "121Sb"}, "method": {"name": "r²SCAN", "program": "dft", "known_error": "In our tests its isomer shifts missed 16 measured ones by 0.5 mm/s on average, and its quadrupole couplings missed 83 measured ones of various elements, three of them Sb's, by 10% in the median."}, "notes": ["The parameters are for atoms at rest. Velocities are for the γ ray of 37.13 keV.", "The isomer shift is against InSb, from the density at the nucleus by a straight line that is fitted to the measured shifts of 16 sites. In our tests that line put InSb itself at +0.47 mm/s, and not at zero. How well it ranks similar crystals hasn't been tested.", "The values leave out spin–orbit coupling."], "values": {"sites": {"Sb": {"isomer_shift_mm_per_s": 2.94, "quadrupole_coupling_mm_per_s": 0}}}, "structure": {"cell": {"a": 5.283}, "sites": [["Ta", "1a", 0, 0, 0], ["Nb", "6f", 0.2436, 0, 0.5], ["Sb", "1b", 0.5, 0.5, 0.5]], "relaxed_in": "r²SCAN", "starting_structure": "a guess, made by putting other elements into another crystal's structure, and relaxing or resizing it with learned potentials"}, "ground_state": {"method": "r²SCAN", "program": "dft", "energy_above_hull_meV_per_atom": 0, "magnetic_order": "none"}, "notes_on_the_results": {"notes": ["By Löwdin's projections, Sb's valence shell holds 1.36 s and 3.49 p electrons. These counts move charge from anions to cations, so they compare only between sites with like neighbours, and to about 0.03 electron. In a few test crystals an s electron was worth about −19 mm/s of shift, and a p electron +1."]}, "run_times": {"this_property": ["r²SCAN single point with electric field gradients (8 atoms, 2,662 k-points): 9 s on 16 vCPUs (AMD EPYC).", "r²SCAN single point with electric field gradients (8 atoms, 1,372 k-points): 16 s on 4 vCPUs (AMD EPYC).", "r²SCAN single point (8 atoms, 686 k-points): 15 s on 4 vCPUs (AMD EPYC).", "Together these used 4.5 vCPU-minutes."]}}